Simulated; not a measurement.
{"formula": "SrPtCu", "space_group": "Imma", "property": "plasma frequency and Fermi velocity", "method": {"name": "r²SCAN", "program": "The DFT code and BoltzTraP2 26.3.1", "known_error": "In our tests on 28 metals, its plasma frequencies missed the measured ones by 13% in the median and were mostly too high, most of all in the magnets Fe and FeSn, at 1.7 and 2.6 times the measured."}, "notes": ["BoltzTraP2 interpolated the bands from 268 irreducible k-points. The sums over the Fermi surface are at 300 K, without spin–orbit coupling. The plasma frequency is Drude's, unscreened. All electrons are taken to have one mean free path λ, which isn't calculated. Correlations that make electrons heavier are left out."], "values": {"plasma_frequency_eV": 3.48, "rms_fermi_velocity_1e5_m_per_s": 6.12, "resistivity_times_mean_free_path_1e-16_ohm_m2": 26.1, "lowest_plasma_frequency_eV": 3.38, "highest_plasma_frequency_eV": 3.6, "resistivity_times_mean_free_path_along_best_axis_1e-16_ohm_m2": 24.5, "resistivity_times_mean_free_path_along_worst_axis_1e-16_ohm_m2": 27.8}, "structure": {"cell": {"a": 5.294, "b": 5.679, "c": 7.621}, "sites": [["Sr", "4e", 0, 0.25, 0.6253], ["Pt", "4a", 0, 0, 0], ["Cu", "4c", 0.25, 0.25, 0.25]], "relaxed_in": "r²SCAN", "starting_structure": "a calculated one from the Alexandria database"}, "ground_state": {"method": "r²SCAN", "program": "dft", "energy_above_hull_meV_per_atom": 52, "magnetic_order": "none"}, "notes_on_the_results": {"notes": ["The plasma frequency is 3.60 eV along c, 3.47 along b and 3.38 along a, with a root mean square of 3.48. On their own k-mesh, these sums have 0.24 states per eV and atom at the Fermi level.", "The resistivity times λ is 24.5 × 10⁻¹⁶ Ω m² along c, 26.1 along b and 27.8 along a, with a harmonic mean of 26.1."]}, "run_times": {"this_property": ["r²SCAN single point with band energies, 2 runs (6 atoms, 384 k-points): 13 s (bands at 106 k-points) and 18 s (bands at 268 k-points) on 4 vCPUs (AMD EPYC).", "r²SCAN single point with band energies (6 atoms, 384 k-points, bands at 320 k-points): 10 s on 16 vCPUs (AMD EPYC).", "BoltzTraP2, band interpolation and Boltzmann transport, 2 runs (6 atoms, 5 bands): 5 s (106 irreducible k-points) and 6 s (268 irreducible k-points) on 4 vCPUs (Intel Xeon).", "Together these used 5.5 vCPU-minutes."]}}